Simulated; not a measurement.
{"formula": "La2AlGe", "space_group": "Amm2", "property": "Bader charges", "method": {"name": "r²SCAN, with Bader's analysis of the density", "program": "our DFT code", "known_error": "In our tests on over 100 crystals, our DFT code's and VASP's mean charges of an element differed by 0.01 e in the median, and by about 0.3 e at most, in perchlorates, where our DFT code's match a calculation with all the electrons."}, "notes": ["Sites are numbered by element in the order of the structure's list, and are given only where an element's atoms differ by 0.05 e or more.", "A Bader charge is not an oxidation state: in a salt it's usually smaller, and in an alloy it also counts how the atoms share the space.", "Our own script averages the atoms' charges, and gives any maximum of the density on a bond between two like atoms of a non-metal or metalloid to those atoms.", "Electrons between the atoms, as in an electride, count as an atom's unless the density has a maximum there.", "The remaining notes are on the crystal's structure and ground state.", "r²SCAN can give a metal moments that are too large, or that the real one lacks, and can choose the wrong order."], "caution": "The crystal's structure or ground state is in some doubt; see the notes after the results.", "structure": {"cell": {"a": 4.206, "b": 4.62, "c": 11.615}, "sites": [["La", "2a", 0, 0, 0], ["La", "2b", 0.5, 0, 0.2848], ["Al", "2a", 0, 0, 0.7074], ["Ge", "2b", 0.5, 0, 0.5719]], "relaxed_in": "r²SCAN", "starting_structure": "a calculated one from the Materials Project"}, "values": {"mean_charges_e": {"La": 1.21, "Al": -0.37, "Ge": -2.06}, "charges_of_unlike_sites_e": {"La1": 1.25, "La2": 1.17}, "mean_basin_volumes_Å3": {"La": 27.0, "Al": 25.0, "Ge": 33.9}}, "ground_state": {"method": "r²SCAN", "program": "our DFT code", "energy_above_hull_meV_per_atom": 33, "magnetic_order": "ferromagnetic", "kind_of_order_is_decided_in_this_method": false}, "notes_on_the_results": {"notes": ["The remaining notes are on the crystal's structure and ground state.", "The magnetic order is undecided, since the lowest states are too close to rank with confidence."]}, "run_times": {"this_property": ["Our DFT code, r²SCAN single point with Bader charges (4 atoms, 1,760 k-points, spin-polarised): 70 s on 16 vCPUs (AMD EPYC)."]}}